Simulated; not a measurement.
{"material": "amorphous Si₁₂Se₈₈", "family": "infrared chalcogenide glasses", "design": {"base": "Se", "second": "Si", "second_percent": 12, "third": null, "third_percent": 0, "fourth": null, "fourth_percent": 0}, "nominal_atomic_percent": {"Se": 88.0, "Si": 12.0}, "method": "One cell of this glass, which learned potentials quenched from the melt and DFT then relaxed. One cell's values scatter about the glass's. The melts were cooled under a load, which was chosen to bring six trial glasses near their measured densities. So fast a quench leaves more disorder than a real glass has, and the composition may really crystallise or unmix. VASP then calculated the cells in r²SCAN+rVV10 at one k-point, without spin. A cell counts as relaxed if no force is over 0.15 eV/Å. A learned potential proposes how the ions follow a strain or a field, and directions in which it slides are pinned. That can leave one cell's modulus a fifth too high. The moduli are Voigt's averages, an upper bound. Neighbours are counted within 0.4 Å of the sum of their covalent radii but not across four-membered rings, and their means are over the atoms. The mean bond length averages each kind of bond's median. The formation energy is from the elements' crystals and molecules, whose runs had their own cutoff and k-meshes, with no correction. The electrons' responses are plain r²SCAN's. The spectrum is of independent electrons on a finer mesh, with the empty bands raised by HSE06's shift. Tauc's line is fitted where α is 100,000 to 400,000 per cm. The index is at 1550 nm, from that spectrum alone. The index leaves out the defects' absorption, below the Tauc gap or under 0.25 eV in r²SCAN. A nearly gapless cell's index can be a fifth from the others'.", "check_against_measurements": {"summary": "Against measurements on chalcogenide films and glasses, this method's mean error, and its root-mean-square error in a change, were: density 3% low and 4% (32 cases, and 1 with no value); Young's modulus 14% low and 20% (32 cases); index 7% high and 11% (18 cases); dielectric constant κ 4% high and 24% (8 cases, and 2 with no value); Tauc gap 22% low and 29% (27 cases). Over amorphous materials of all sorts, they were 1% high and 2% for 50 bond lengths, and 1% high and 13% for 53 coordination numbers. Between like materials the Tauc gap did no better than predicting no change. There were too few cases to judge dielectric constant κ. No formation energy or thermal conductivity was compared.", "properties": {"density": {"bar": "met", "least_change_taken_as_resolved": "10%"}, "Young's modulus": {"bar": "missed, with an error in a change of 20%, against a bar of 13% and 44% for predicting no change", "least_change_taken_as_resolved": "22%"}, "refractive index": {"bar": "missed, with an error in a change of 11%, against a bar of 3.5% and 22% for predicting no change", "least_change_taken_as_resolved": "13%"}, "mean bond length": {"bar": "missed, with an error in a change of 2.7% among films, against a bar of 2% and 22% for predicting no change", "least_change_taken_as_resolved": "4%"}, "mean coordination number": {"bar": "missed, with an error in a change of 13% (15% among films), against a bar of 10% and 69% for predicting no change", "least_change_taken_as_resolved": "17%"}}, "failed": {"Tauc gap, between like materials": "an error in a change of 29%, against a bar of 9% and 24% for predicting no change"}}, "atoms_in_the_cell": {"Se": 88, "Si": 12}, "density_g_per_cm3": 3.91, "youngs_modulus_gpa": 13.099, "mean_coordination": 2.24, "mean_bond_length_angstrom": 2.338, "formation_energy_ev_per_atom": -0.077, "bulk_modulus_gpa": 9.209, "shear_modulus_gpa": 5.186, "failures": [], "structure_from_the_learned_potential": {"cubic_cell_side_angstrom": 14.579, "positions_angstrom": {"Se": [[5.371, 7.186, 4.638], [9.38, 3.864, 4.581], [9.099, 7.6, 3.562], [1.134, 3.829, 11.985], [7.222, 5.773, 10.383], [7.455, 11.651, 12.522], [14.574, 3.31, 1.099], [3.602, 11.72, 4.238], [2.377, 0.247, 8.093], [12.112, 2.584, 12.532], [7.351, 8.229, 13.382], [2.931, 8.784, 9.294], [1.878, 6.114, 0.392], [8.028, 0.128, 1.543], [14.474, 5.747, 3.786], [2.699, 8.823, 6.987], [11.062, 8.04, 6.973], [3.605, 2.896, 14.244], [0.297, 4.257, 7.49], [12.765, 7.659, 11.33], [5.308, 6.196, 9.009], [7.477, 13.825, 7.054], [7.045, 8.639, 3.584], [9.464, 11.426, 1.785], [8.157, 1.868, 12.577], [4.709, 10.142, 0.188], [2.194, 0.798, 3.364], [12.233, 5.447, 4.606], [3.599, 7.044, 3.203], [13.662, 2.231, 7.461], [0.596, 7.599, 6.943], [11.102, 11.382, 5.989], [13.224, 10.927, 12.408], [0.641, 14.087, 6.694], [0.852, 9.715, 9.925], [9.713, 3.28, 0.814], [12.709, 11.169, 4.274], [3.661, 5.424, 10.501], [1.952, 4.003, 5.841], [6.591, 4.92, 14.101], [14.232, 1.029, 0.629], [10.883, 14.286, 14.157], [10.146, 0.113, 4.985], [3.858, 3.36, 7.043], [3.809, 11.66, 11.436], [0.984, 11.756, 6.868], [0.782, 10.677, 0.942], [14.335, 12.207, 13.942], [5.534, 2.445, 2.655], [10.567, 8.607, 10.727], [4.136, 7.008, 12.203], [7.311, 12.839, 9.203], [10.892, 14.205, 8.194], [6.986, 12.258, 3.837], [4.006, 1.067, 6.617], [12.779, 5.62, 10.222], [5.068, 0.283, 10.09], [1.975, 8.819, 3.602], [12.369, 12.444, 7.66], [11.583, 14.423, 3.095], [9.815, 7.424, 8.856], [4.353, 11.823, 6.525], [12.813, 8.803, 4.074], [10.664, 2.263, 5.718], [4.943, 13.456, 3.446], [11.005, 10.458, 13.283], [7.306, 3.759, 5.693], [7.653, 10.063, 6.795], [10.503, 3.068, 9.432], [1.053, 11.912, 9.261], [1.976, 0.274, 12.026], [14.01, 1.447, 9.635], [12.326, 5.987, 6.865], [2.948, 11.529, 1.097], [6.486, 1.818, 4.703], [8.731, 11.023, 8.705], [11.651, 6.119, 1.252], [7.515, 9.593, 11.401], [4.635, 2.624, 10.678], [1.747, 0.094, 1.192], [13.27, 7.861, 0.772], [5.18, 13.899, 13.826], [10.89, 14.092, 10.58], [14.525, 6.873, 13.7], [9.707, 5.519, 12.351], [3.298, 2.902, 3.152], [9.544, 6.998, 1.19], [11.444, 10.428, 1.025]], "Si": [[4.02, 13.876, 11.838], [5.266, 11.704, 13.189], [1.619, 3.991, 14.232], [9.204, 1.235, 14.5], [6.338, 6.449, 12.415], [10.034, 13.627, 1.604], [0.238, 7.809, 4.704], [8.569, 3.906, 13.535], [2.883, 2.362, 12.14], [6.599, 11.972, 6.066], [11.873, 1.566, 10.488], [11.242, 4.242, 11.234]]}}, "structure_relaxed_by_dft": {"cubic_cell_side_angstrom": 14.573, "positions_angstrom": {"Se": [[5.536, 7.644, 4.719], [9.524, 3.554, 4.815], [9.206, 7.465, 3.541], [0.847, 3.564, 12.096], [7.031, 5.969, 10.445], [7.683, 11.776, 12.358], [14.315, 3.058, 1.207], [3.229, 12.345, 4.661], [2.212, 0.446, 7.84], [11.961, 2.549, 12.578], [7.667, 8.373, 13.372], [2.661, 8.781, 9.252], [1.802, 5.918, 0.335], [7.908, 0.065, 1.608], [14.452, 5.7, 3.6], [2.656, 8.936, 6.935], [11.719, 8.005, 6.964], [3.33, 2.626, 14.357], [1.023, 4.315, 8.695], [12.798, 7.546, 11.049], [4.949, 6.224, 9.283], [7.564, 13.759, 6.678], [7.215, 8.658, 3.328], [9.452, 11.383, 1.768], [7.919, 1.942, 12.698], [4.993, 10.294, 0.003], [2.132, 1.06, 3.573], [12.278, 5.299, 4.54], [3.786, 6.768, 3.456], [13.833, 2.903, 7.955], [0.754, 7.483, 6.677], [11.23, 11.018, 6.376], [13.327, 10.607, 12.405], [0.472, 14.28, 6.479], [0.691, 10.015, 9.737], [9.479, 3.326, 0.933], [12.641, 11.123, 4.461], [3.535, 5.675, 11.062], [2.42, 4.536, 6.829], [6.455, 5.093, 14.157], [14.197, 0.783, 0.687], [10.714, 14.354, 14.149], [10.13, 14.361, 4.971], [4.312, 3.243, 7.321], [4.123, 11.699, 11.127], [0.871, 11.932, 6.731], [1.068, 10.545, 0.62], [0.095, 12.073, 13.586], [5.361, 2.809, 2.608], [10.708, 8.64, 10.619], [4.206, 7.49, 12.456], [7.045, 12.707, 8.74], [10.588, 13.808, 8.485], [6.521, 11.842, 3.506], [3.97, 1.125, 6.359], [12.557, 5.441, 10.093], [4.967, 0.545, 9.916], [2.212, 8.569, 3.288], [12.447, 12.487, 7.82], [11.53, 14.434, 3.025], [10.001, 7.772, 8.514], [4.431, 11.992, 6.695], [13.094, 8.909, 3.778], [10.607, 1.829, 5.989], [4.839, 13.54, 3.431], [11.126, 10.679, 13.29], [7.358, 3.62, 5.732], [7.707, 9.986, 6.4], [10.288, 2.861, 9.495], [1.422, 12.119, 9.054], [1.932, 0.107, 11.842], [13.715, 1.081, 9.458], [12.398, 5.624, 6.827], [3.14, 11.473, 1.006], [6.371, 1.886, 4.504], [8.448, 10.832, 8.515], [11.715, 6.054, 1.149], [7.603, 9.66, 11.341], [4.579, 2.658, 10.967], [1.731, 14.561, 1.557], [13.247, 7.833, 0.53], [5.193, 14.023, 13.615], [10.887, 13.896, 10.819], [14.558, 6.736, 13.566], [9.603, 5.516, 12.35], [3.122, 3.208, 3.204], [9.58, 6.86, 1.192], [11.477, 10.436, 1.075]], "Si": [[4.057, 13.915, 11.62], [5.48, 11.856, 12.97], [1.366, 3.769, 14.325], [9.021, 1.278, 0.008], [6.348, 6.716, 12.548], [9.949, 13.612, 1.6], [0.41, 7.761, 4.455], [8.396, 3.99, 13.612], [2.693, 2.22, 12.21], [6.552, 11.894, 5.789], [11.736, 1.442, 10.567], [11.04, 4.138, 11.241]]}}, "run_times": ["melt and quench on a learned NEP in LAMMPS, and an anneal on PET-MAD-S 1.6, 6 runs (100 atoms): 655 to 764 s each on 4 vCPUs (Intel Xeon).", "r²SCAN+rVV10 relaxation in VASP, 6 runs (100 atoms): 822 to 2,008 s each on 16 vCPUs (AMD EPYC, Intel Xeon).", "r²SCAN response to a field in VASP, 2 runs (100 atoms): 2,092 to 2,175 s each on 16 vCPUs (AMD EPYC).", "r²SCAN+rVV10 force constants in VASP, 2 runs (100 atoms): 426 to 618 s each on 16 vCPUs (AMD EPYC).", "r²SCAN+rVV10 elastic constants in VASP, 6 runs (100 atoms): 763 to 1,428 s each on 16 vCPUs (AMD EPYC, Intel Xeon).", "HSE06 levels in VASP, 4 runs (100 atoms): 148 to 1,262 s each on 16 vCPUs (AMD EPYC, Intel Xeon).", "r²SCAN optical spectrum in VASP, 4 runs (100 atoms): 400 to 728 s each on 16 vCPUs (AMD EPYC, Intel Xeon).", "r²SCAN response to a field in VASP, with no result, 2 runs: 80 to 3,071 s each on 16 vCPUs (Intel Xeon)."]}